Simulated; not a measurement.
{"what": "The passage of one Ir atom through graphene with a Stone–Wales defect.", "series": ["Metals through graphene with a Stone–Wales defect (the metal changes)", "Ir through openings in graphene (the opening changes)", "Ir through sheets with a Stone–Wales defect (the sheet changes)"], "method": "Plane-wave PAW DFT in our DFT code, with a smooth cutoff about 570 eV, Gaussian smearing of 0.05 eV, a dipole correction and a search for lower electronic states at each minimum and top. Structures, and every value that names no other method, are from r²SCAN+rVV10 on a shifted 2×2 k-mesh, at its own lattice constant. The values of HSE06+rVV10, rev-vdW-DF2, RPBE are single points at those structures, and not their own minima or saddles. HSE06's rVV10 has our DFT code's own fitted damping. RPBE has no dispersion. Each value under energies includes the change that r²SCAN+rVV10 gave on a shifted 4×4 k-mesh. The periodic cell is neutral, with one guest, and the sheet free-standing, with no substrate, metal film or field. Energies are static, with no zero-point or thermal terms, and with collinear spin and no spin–orbit coupling.", "search": "The learned potential PET-MAD-S 1.6 proposed the structures: it dropped the atom on up to ten spots of each face (or of one, where they're alike) and put it at 16 random places in the sheet, all within 2.5 Å of the defect's middle, and relaxed 14 ways through, of which 2 had their minima relaxed in DFT. The minima and tops given here were then relaxed in r²SCAN+rVV10, with every atom free and the cell fixed, the tops by a climbing elastic band. The atom was also dropped into the widest channel in r²SCAN+rVV10 itself. The path is the lowest over all those hops, which may be joined through copies by symmetry. Hops that looked far lower than the highest weren't climbed. No path was tried on which the atom stays behind in place of one of the sheet's, so a lower route may exist.", "lab_check": "The barriers are unchecked, as we found no measured one for a metal's passage through a known opening. Against related measurements, mostly on supported sheets or bulk crystals, r²SCAN+rVV10 missed two of our marks. Taking a top under the free atom's energy plus 0.3 eV as passable, it gave 4 of 5 reported outcomes (3 of them inferred with DFT's help), but not the only one that was blocked, Au at bilayer silica. For K on graphene it gave a binding 46% (0.46 eV) stronger, and a height just over 7% lower, than those on graphite, against marks of 25% and 7%. It met our marks on 6 bond lengths in graphene's holes (1.2% off on average; 4 are EXAFS fits of N-doped carbon powders) and on adatoms' sites and magnetism (5 of 6 right, but not Co's site).", "known_errors": "The search can miss a lower path or minimum. A second one, with other random starts and twice the effort, moved 5 of 58 random cases' barriers by over 0.1 eV: one down by 0.4 eV (53%), and four up by 8 to 14%. Another learned potential led DFT to a barrier over 0.1 eV lower in 2 of 27 (by 4 to 5%), and to such a deeper minimum in 1 of 28 (by 7% of its binding). Cells about twice as large moved 10 barriers by 0.05 eV on average (1.5% of their mean, but 45% of the smallest), and their binding energies by up to 7%, though the cases that depend most on the k-mesh weren't among them. In 4 cases VASP, on the same structures, differed by up to 0.02 eV in the barrier (at most 8%) and up to 0.13 eV in the binding energy (29% of that one).", "definitions": "A minimum counts if the guest has pulled none of the sheet's atoms from its place and lies within 3.3 Å of the defect's axis, or else only where no other was found. A landing is the lowest such one that an atom dropped from that side relaxed into, which can lie within the sheet, or at which the proposed paths stopped at over 0.5 Å from the middle on that side, if the way from there has the same top. A barrier is the path's top over that landing, so it leaves out the energy to get away again afterwards. The binding energy is the free atom's and the empty sheet's, less that of the deepest minimum that counts, which needn't lie on the path. A height is over the sheet's middle plane, as that lies about the atom. The solid metal is fcc Ir.", "empty_sheet": {"cell": "C72", "unstrained_lattice_constant_A": 2.455, "faces_are_alike": true, "widest_straight_channel_radius_to_the_nuclei_A": 1.5, "buckling_A": 1.22, "cell_moment_muB": {"r²SCAN+rVV10": 0.0, "HSE06+rVV10": 0.0, "rev-vdW-DF2": 0.0, "RPBE": 0.0}, "work_function_of_the_upper_face_eV": 4.31, "about": "This is the lowest form that was found from starts near the plain cut. One whose atoms have hopped to other sites could be lower.", "largest_move_as_the_opening_relaxed_A": 0.65}, "free_atom_moment_muB": {"r²SCAN+rVV10": 3.0, "HSE06+rVV10": 3.0, "rev-vdW-DF2": 3.0, "RPBE": 3.0}, "outcome": "In the atom's deepest minimum the rotated bond has turned back, so the defect is gone, which gains the sheet alone 5.3 eV in r²SCAN+rVV10. So no binding energy is given. The highest hop stays outside the sheet, on one face, so the crossing itself is easier than the barrier.", "energies": {"top_over_the_free_atom_eV": {"r²SCAN+rVV10": -0.45, "HSE06+rVV10": -0.06, "rev-vdW-DF2": -0.75, "RPBE": 0.19}, "top_over_the_solid_metal_eV": {"r²SCAN+rVV10": 7.14}, "top_over_an_adatom_on_the_perfect_sheet_eV": {"r²SCAN+rVV10": 0.74, "HSE06+rVV10": 1.12, "rev-vdW-DF2": 0.76, "RPBE": 0.84}}, "landing_from_above": {"nearest_neighbours_A": {"C": [1.91, 1.92, 1.93, 2.01]}, "guest_hirshfeld_moment_muB": 0.31, "guest_bader_charge_e": 0.58, "sheet_bonds_opened": ["C–C from 1.47 to 2.71 Å", "C–C from 1.47 to 2.77 Å"], "largest_move_of_a_sheet_atom_A": 1.98, "cell_moment_muB": {"r²SCAN+rVV10": 1.0, "HSE06+rVV10": 1.0, "rev-vdW-DF2": 0.99, "RPBE": 1.0}, "work_function_of_the_upper_face_eV": 4.34}, "deepest_minimum": {"height_A": -2.05, "nearest_neighbours_A": {"C": [2.06, 2.06]}, "guest_hirshfeld_moment_muB": 1.02, "guest_bader_charge_e": 0.1, "sheet_bonds_opened": ["C–C from 1.47 to 2.50 Å", "C–C from 1.47 to 2.46 Å"], "sheet_bonds_made": ["C–C from 2.45 to 1.41 Å", "C–C from 2.45 to 1.45 Å"], "largest_move_of_a_sheet_atom_A": 1.06, "cell_moment_muB": {"r²SCAN+rVV10": 1.0, "HSE06+rVV10": 1.0, "rev-vdW-DF2": 1.0, "RPBE": 1.0}, "work_function_of_the_upper_face_eV": 4.27}, "top_of_the_path": {"height_A": -1.52, "nearest_neighbours_A": {"C": [1.9, 1.93, 2.1, 2.13]}, "guest_hirshfeld_moment_muB": 0.65, "guest_bader_charge_e": 0.39, "sheet_bonds_opened": ["C–C from 1.47 to 2.52 Å", "C–C from 1.47 to 2.00 Å"], "largest_move_of_a_sheet_atom_A": 1.39, "cell_moment_muB": {"r²SCAN+rVV10": 1.0, "HSE06+rVV10": 1.0, "rev-vdW-DF2": 1.0, "RPBE": 1.0}, "work_function_of_the_upper_face_eV": 4.12, "energy_of_bending_the_sheet_alone_eV": 6.36}, "path": {"about": "From above to below, in r²SCAN+rVV10, without the finer mesh. Energies count from the landing from above, and the images' include the smearing's entropy.", "steps": [{"minimum_eV": 0.0, "height_A": 1.18, "nearest_neighbours_A": {"C": [1.91, 1.92, 1.93, 2.01]}}, {"hop": "a copy of another by symmetry", "top_eV": 2.16, "images_height_A": [1.18, 1.12, 0.65, 0.18, -0.65], "images_eV": [0.0, 0.32, 2.16, 1.51, 1.53], "images_cell_moment_muB": [1.0, 1.0, 1.0, 1.0, 1.0]}, {"minimum_eV": 1.53, "height_A": -0.65, "nearest_neighbours_A": {"C": [1.9, 1.9, 2.05, 2.14, 2.28, 2.3]}}, {"hop": "a copy of another by symmetry", "top_eV": 1.61, "images_height_A": [-0.65, -0.78, -1.37, -1.66, -1.81, -2.22, -2.1], "images_eV": [1.53, 1.61, 1.24, 1.07, 0.97, 1.13, 0.58], "images_cell_moment_muB": [1.0, 1.0, 1.0, 1.0, 1.0, 1.0, 1.0], "its_dips_relaxed": [{"minimum_eV": 0.74, "height_A": -2.02, "nearest_neighbours_A": {"C": [1.86, 1.9]}}]}, {"minimum_eV": 0.58, "height_A": -2.1, "nearest_neighbours_A": {"C": [2.02, 2.03]}}, {"hop": "climbed", "top_eV": 1.24, "images_height_A": [-2.1, -2.19, -1.97, -1.93, -1.84, -1.93, -1.98, -2.17, -2.02], "images_eV": [0.58, 1.11, 0.98, 1.1, 1.01, 1.1, 0.94, 1.24, 0.74], "images_cell_moment_muB": [1.0, 1.0, 1.0, 1.0, 1.0, 1.0, 1.0, 1.0, 1.0], "its_dips_relaxed": [{"minimum_eV": 0.86, "height_A": -1.98, "nearest_neighbours_A": {"C": [2.06, 2.1, 2.31, 2.32]}}, {"minimum_eV": 1.0, "height_A": -1.82, "nearest_neighbours_A": {"C": [2.09, 2.11, 2.14, 2.32, 2.36]}}]}, {"minimum_eV": 0.74, "height_A": -2.02, "nearest_neighbours_A": {"C": [1.86, 1.9]}}, {"hop": "climbed", "top_eV": 2.17, "images_height_A": [-2.02, -1.93, -1.52, -1.17, -1.18], "images_eV": [0.74, 0.88, 2.17, 0.19, 0.0], "images_cell_moment_muB": [1.0, 1.0, 1.0, 1.0, 1.0]}, {"minimum_eV": 0.0, "height_A": -1.18, "nearest_neighbours_A": {"C": [1.91, 1.92, 1.93, 2.01]}}], "crosses_this_far_from_the_axis_A": 0.2}, "structures": {"about": "Cartesian positions in Å, from r²SCAN+rVV10, of the guest and of 24 of the sheet's atoms about its way.", "cell": [[14.728, 0.0, 0.0], [-7.364, 12.755, 0.0], [0.0, 0.0, 14.0]], "empty": ["C -0.31 -0.54 -0.22", "C 0.31 0.54 0.22", "C -1.68 2.41 0.21", "C -0.36 1.84 0.38", "C -1.77 3.87 0.25", "C 0.36 -1.84 -0.38", "C 1.68 -2.41 -0.21", "C 1.77 0.61 0.38", "C 2.93 -0.25 0.21", "C 0.72 2.67 0.61", "C 1.95 1.96 0.61", "C -0.59 4.66 0.37", "C 0.66 4.04 0.56", "C 2.92 -1.69 0.00", "C 3.17 2.60 0.56", "C -4.24 -0.40 -0.25", "C -3.17 -2.60 -0.55", "C -2.93 0.25 -0.21", "C -1.77 -0.61 -0.38", "C -4.18 2.41 0.00", "C -2.92 1.69 0.00", "C -0.66 -4.04 -0.55", "C -1.95 -1.96 -0.61", "C -0.72 -2.67 -0.61"], "landing_from_above": ["Ir -0.83 0.47 1.84", "C 0.48 -0.91 1.56", "C 1.16 0.21 1.93", "C -1.85 2.52 0.35", "C -0.58 1.94 0.65", "C -1.86 3.92 0.09", "C 0.52 -1.99 0.75", "C 1.82 -2.53 0.43", "C 2.07 0.60 0.91", "C 3.10 -0.29 0.47", "C 0.65 2.56 0.35", "C 1.92 1.89 0.38", "C -0.63 4.62 -0.04", "C 0.61 3.93 -0.02", "C 3.03 -1.75 0.41", "C 3.09 2.53 -0.07", "C -4.35 -0.36 -0.02", "C -3.12 -2.50 -0.09", "C -3.15 0.32 0.30", "C -2.05 -0.48 0.69", "C -4.30 2.47 0.02", "C -3.09 1.77 0.26", "C -0.66 -3.92 -0.06", "C -1.93 -1.83 0.30", "C -0.70 -2.57 0.32"], "deepest_minimum": ["Ir -1.23 0.01 -2.22", "C 0.64 -0.37 -0.13", "C -0.60 0.36 -0.29", "C -1.84 2.49 -0.05", "C -0.61 1.80 -0.13", "C -1.84 3.90 0.01", "C 0.62 -1.77 -0.06", "C 1.84 -2.48 0.01", "C 1.85 0.35 -0.07", "C 3.07 -0.36 -0.01", "C 0.62 2.49 -0.07", "C 1.84 1.77 -0.06", "C -0.61 4.61 0.02", "C 0.61 3.90 -0.01", "C 3.07 -1.77 0.01", "C 3.07 2.48 -0.01", "C -4.30 -0.35 -0.07", "C -3.07 -2.49 -0.07", "C -3.09 0.37 -0.13", "C -1.86 -0.36 -0.29", "C -4.30 2.48 0.02", "C -3.08 1.77 -0.05", "C -0.61 -3.90 0.01", "C -1.84 -1.80 -0.14", "C -0.62 -2.49 -0.06"], "top_of_the_path": ["Ir -0.85 0.59 -2.03", "C 0.39 -0.72 -1.41", "C 0.70 0.26 -0.60", "C -1.78 2.47 -0.26", "C -0.46 1.89 -0.42", "C -1.82 3.89 -0.02", "C 0.53 -2.05 -1.00", "C 1.79 -2.52 -0.52", "C 1.90 0.57 -0.01", "C 3.03 -0.30 -0.03", "C 0.67 2.59 0.05", "C 1.92 1.92 0.25", "C -0.62 4.64 0.16", "C 0.62 3.97 0.28", "C 2.99 -1.73 -0.26", "C 3.12 2.57 0.45", "C -4.34 -0.37 -0.15", "C -3.12 -2.51 -0.24", "C -3.14 0.31 -0.47", "C -2.08 -0.48 -0.99", "C -4.26 2.46 -0.08", "C -3.05 1.75 -0.31", "C -0.67 -3.97 -0.30", "C -1.95 -1.86 -0.71", "C -0.71 -2.64 -0.75"]}, "run_times": ["relaxation with r²SCAN+rVV10 in our DFT code (2 atoms): 4 s on 8 vCPUs (AMD EPYC).", "starting structures, relaxed by the learned potential PET-MAD-S 1.6 (72 atoms): 119 s on 4 vCPUs (AMD EPYC).", "r²SCAN+rVV10 relaxations in our DFT code, with searches for lower electronic states, 19 runs (72 to 73 atoms): 77 to 926 s each on 16 vCPUs (AMD EPYC, Intel Xeon).", "a search for resting places and paths, by the learned potential PET-MAD-S 1.6 (73 atoms): 1,793 s on 8 vCPUs (AMD EPYC).", "r²SCAN+rVV10 climbing elastic band in our DFT code, with a search for lower electronic states at its top, 6 runs (73 atoms): 881 to 5,028 s each on 16 vCPUs (AMD EPYC, Intel Xeon).", "single points in our DFT code, with searches for lower electronic states, by r²SCAN+rVV10, rev-vdW-DF2, RPBE, 5 runs (1 to 73 atoms): 139 to 616 s each on 16 vCPUs (AMD EPYC, Intel Xeon).", "HSE06+rVV10 single point in our DFT code, started from r²SCAN+rVV10's, with searches for lower electronic states, 5 runs (1 to 73 atoms): 29 to 57 s each on one H200.", "single points in our DFT code, with searches for lower electronic states, by r²SCAN+rVV10 (72 atoms): 186 s on 16 vCPUs (AMD EPYC).", "r²SCAN+rVV10 relaxation of the solid metal in our DFT code (1 atoms): 9 s on 8 vCPUs (AMD EPYC)."]}